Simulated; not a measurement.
{"formula": "MgSnSb", "space_group": "P2_1/m", "property": "Mössbauer parameters", "of": {"nucleus": "121Sb"}, "method": {"name": "r²SCAN+rVV10", "program": "dft", "known_error": "In our tests its isomer shifts missed 16 measured ones by 0.5 mm/s on average, and its quadrupole couplings missed 83 measured ones of various elements, three of them Sb's, by 10% in the median."}, "notes": ["The parameters are for atoms at rest. Velocities are for the γ ray of 37.13 keV. The coupling is eQVzz, for the ground level's tabulated quadrupole moment Q of −543 mb (Stone, IAEA, INDC(NDS)-0833, 2021).", "The isomer shift is against InSb, from the density at the nucleus by a straight line that is fitted to the measured shifts of 16 sites. In our tests that line put InSb itself at +0.47 mm/s, and not at zero. How well it ranks similar crystals hasn't been tested.", "Spin–orbit coupling is left out, which can move the gradients at and beside Sn and Sb. In our tests it moved some heavy elements' by next to nothing, and Bi's in Bi₂Se₃ by over half."], "values": {"sites": {"Sb": {"isomer_shift_mm_per_s": 0.35, "quadrupole_coupling_mm_per_s": -6.91, "Vzz_1e21_V_per_m2": 15.8, "asymmetry": 0.61, "Vzz_axis": "towards a neighbouring Sn"}}}, "structure": {"cell": {"a": 4.279, "b": 4.091, "c": 9.317, "beta": 90.08}, "sites": [["Mg", "2e", 0.1723, 0.25, 0.3603], ["Sn", "2e", 0.2513, 0.25, 0.972], ["Sb", "2e", 0.3274, 0.25, 0.6711]], "relaxed_in": "r²SCAN+rVV10", "starting_structure": "a calculated one from the Alexandria database"}, "ground_state": {"method": "r²SCAN+rVV10", "program": "dft", "energy_above_hull_meV_per_atom": 97, "magnetic_order": "none"}, "notes_on_the_results": {"notes": ["By Löwdin's projections, Sb's valence shell holds 1.77 s and 4.36 p electrons, of which the p orbital along the axis of Vzz holds 1.23 electrons, and the two across it 1.56 each on average. These counts move charge from anions to cations, so they compare only between sites with like neighbours, and to about 0.03 electron. In our tests such counts followed large changes of a gradient, but not always those of about 10%. In a few test crystals an s electron was worth about −19 mm/s of shift, and a p electron +1."]}, "run_times": {"this_property": ["r²SCAN+rVV10 single point with electric field gradients, 2 runs (6 atoms): 14 s (1,100 k-points) and 31 s (2,352 k-points) on 16 vCPUs (Intel Xeon).", "r²SCAN+rVV10 single point (6 atoms, 576 k-points): 13 s on 16 vCPUs (Intel Xeon).", "Together these used 15 vCPU-minutes."]}}